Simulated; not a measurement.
{"formula": "Ag2ZnSiTe4", "space_group": "I-4", "property": "large polarons", "method": {"name": "r²SCAN+rVV10, by Fröhlich's model and Feynman's solution of it, from the band masses, the Born charges and the vibrations at Γ, with the response to a field in r²SCAN", "program": "dft", "known_error": "In our tests on six simple semiconductors and halides, the electrons' coupling lay within 20% of the value that follows from measurements in five (listed by Devreese, arXiv:cond-mat/0004497) and was half of it in CuCl (whose measured phonon we took from memory), and holes, edges of d or f bands and compounds of Pb, Bi or Po weren't tested."}, "notes": ["Spin–orbit coupling is left out. Where an edge is made of the levels of Te, other than s levels, it can change that carrier's mass severalfold, and the other values change with the mass.", "Masses are in electron masses, at the polar phonons' energy from each band edge, and α is the Fröhlich coupling. The model leaves out short-range forces, which can trap a carrier whatever its α.", "Here k is in the reciprocal vectors of the cell that is given.", "The remaining notes are on the crystal's structure and ground state.", "r²SCAN+rVV10 puts Cu's and Ag's filled d levels too high, so such a compound's gap is typically 0.6 to 1.1 eV too narrow, and can close.", "With spin–orbit coupling a gap in r²SCAN+rVV10 is usually too narrow, so it needn't be nearer the real one than the gap without."], "caution": "Some of these results are doubtful; see the notes after them.", "structure": {"cell": {"a": 6.303, "c": 11.82}, "sites": [["Ag", "2a", 0, 0, 0], ["Ag", "2c", 0, 0.5, 0.25], ["Zn", "2b", 0, 0, 0.5], ["Si", "2d", 0, 0.5, 0.75], ["Te", "8g", 0.2242, 0.2593, 0.627]], "relaxed_in": "r²SCAN+rVV10", "starting_structure": "a calculated one, made by putting other elements into a structure from the Materials Project or the Crystallography Open Database and relaxing it with the learned potential PET-OMat"}, "values": {"electron_frohlich_coupling": 0.157, "electron_polaron_binding_meV": 3.6, "electron_polaron_mass_m_e": 0.12, "hole_frohlich_coupling": 0.264, "hole_polaron_binding_meV": 6.0, "hole_polaron_mass_m_e": 0.34, "mean_longitudinal_polar_phonon_meV": 23}, "ground_state": {"method": "r²SCAN+rVV10", "program": "dft", "energy_above_hull_meV_per_atom": 1, "magnetic_order": "none"}, "notes_on_the_results": {"notes": ["ε∞ is 9.26 and ε₀ is 11.1, and 1/ε∞ − 1/ε₀, as a mean over directions, is 0.0182. The longitudinal polar modes that screen most lie between 14 and 43 meV.", "Electrons, at Γ: the conductivity mass is 0.12, and α uses ⟨√m⟩² = 0.12. Summed over the polar modes, α is 0.16, and with a mean phonon of 23 meV the length √(ħ/2mω) is 37.6 Å. The polaron is bound by 3.6 meV, and its mass is 0.12. Another valley at the zone-boundary point k = (0.5, 0.5, 0), 0.11 eV further from the gap, is left out.", "Holes, at Γ: the conductivity mass is 0.32, and α uses ⟨√m⟩² = 0.33. Summed over the polar modes, α is 0.26, and with a mean phonon of 23 meV the length √(ħ/2mω) is 22.6 Å. The polaron is bound by 6.0 meV, and its mass is 0.34. With the band's anisotropy, the coupling adds to the polaron's mass, to first order, as α = 0.32 would in a round band. By direction and band, the masses run from about 0.11 to 0.56 or more, so one mass stands for them only roughly.", "Each band within 0.12 eV of an edge is calculated out to 0.4 Å⁻¹ from it, and interpolated smoothly between the calculated directions. The conductivity mass is from the carriers' mean squared speed in those bands, by Boltzmann's weights. Their kT is set to two fifths of the phonons' energy, so that a parabolic band's current would be carried at that energy.", "For the coupling and the range of masses, a band is taken as a parabola in each direction, which understates α and the polaron's mass where it flattens further out. Where it doesn't reach the phonons' energy, the parabola is fitted where it comes nearest to that, and is rough. In the coupling, a split-off band counts by its Boltzmann factor at 300 K, or is left out if it's over 0.04 eV away and flat in some direction. A polaron's mass is the conductivity mass times the factor that Feynman's whole solution gives for the ellipsoid that best fits its band.", "With so narrow a calculated gap, ε∞ and a light band's mass can be far off, and the polarons' values with them."]}, "run_times": {"this_property": ["r²SCAN+rVV10 finite-difference Γ-point phonons with their ground state (8 atoms, 5×5×5 k-mesh): 7.2 min on 16 vCPUs (AMD EPYC).", "r²SCAN DFPT permittivity and Born charges with their ground state (8 atoms, 5×5×5 k-mesh, 6×6×6 k-mesh for the field's response in a reduced basis): 3.4 min on 16 vCPUs (Intel Xeon).", "r²SCAN+rVV10 single point with band energies, 4 runs (8 atoms, 36 k-points): from 41 s (bands at 5 k-points) to 58 s (bands at 49 k-points) on 4 vCPUs (Intel Xeon), summing to 3.1 min.", "Together these used 3.0 vCPU-hours."]}}